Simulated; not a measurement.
{"formula": "Rb2Li2CoO4", "space_group": "P-1", "property": "relaxed structure and formation energy", "method": {"name": "r²SCAN+U (U = 2.3 eV on Co)", "program": "dft", "known_error": "On oxides and halides with a U in our tests, it missed measured formation enthalpies by 0.03 eV per atom and volumes by 1% on average. Its competing phases and elements may have used any of our builds. Put on one zero, their energies agreed within 0.13 meV per atom in nine of ten, but about one magnetic run in fifty ended in another state."}, "notes": ["A learned potential took the relaxation's first steps, and DFT finished it. No distortion of lower symmetry was looked for, except any that an order of spins or orbitals brings, so the crystal may be unstable against one.", "The hull is built from a list of measured and predicted phases of these elements, in the same method. Most of those were relaxed by a learned potential and then loosely by DFT, which in a few left the potential's cell as it was.", "The energies of the metals with a U, and of O₂, F₂ and Cl₂, each have a shift that is fitted to measured formation enthalpies.", "A label such as Rb1 counts that element's sites, in the structure's order.", "The formation energy is relative to bcc Rb, bcc Li, Co's fitted energy and O₂'s fitted energy.", "Our list of phases has no other structure of this formula, so none was compared.", "In our tests on oxides, the gap in r²SCAN with a U missed measured ones by 0.5 eV on average, and was about as often too wide as too narrow.", "r²SCAN+U can choose the wrong magnetic order, or give one to a crystal that really has none."], "values": {"formation_energy_eV_per_atom": -1.625, "energy_above_hull_meV_per_atom": 0, "band_gap_eV": 1.93, "gap_is_direct": true, "least_direct_gap_eV": 1.93, "density_g_per_cm3": 3.82, "volume_Å3_per_atom": 14.88, "magnetic_order": "antiferromagnetic", "kind_of_order_is_decided_in_this_method": false, "net_moment_μB_per_formula_unit": 0.0, "dimensions_of_bonding": 3, "is_polar": false, "nearest_neighbours_Å": {"Co–O": 1.76, "Li–O": 1.88, "Rb–O": 2.79}, "neighbours": {"Rb1": "8 O at 2.91 to 3.43 Å, 6 Li at 3.06 to 3.49 Å and 2 Rb at 3.43 and 3.52 Å [1 more O at 3.54 Å]", "Rb2": "7 O at 2.79 to 3.34 Å and 3 Rb (1 at 3.33, 1 at 3.43 and 1 at 3.52 Å) [1 more O at 3.69 Å]", "Li1 and Li2": "4 O at 1.88 to 2.10 Å [LiO₄, with angles of 90 to 124°]", "Co": "4 O at 1.76 to 1.84 Å [CoO₄ tetrahedron, angles 101 to 116°]", "O1": "1 Co at 1.82 Å, 3 Li (1 at 1.93, 1 at 1.99 and 1 at 2.10 Å) and 3 Rb (1 at 3.05, 1 at 3.06 and 1 at 3.34 Å)", "O2": "1 Co at 1.76 Å and 6 Rb at 2.80 to 3.43 Å", "O3": "1 Co at 1.84 Å, 3 Li (1 at 1.94 and 2 at 1.96 Å) and 2 Rb at 2.91 and 3.09 Å", "O4": "1 Co at 1.80 Å, 2 Li at 1.88 and 1.97 Å and 4 Rb at 2.79 to 3.28 Å"}, "shortest_distances_of_other_pairs_Å": {"Li–Li": 2.46, "Li–Co": 2.52, "Rb–Co": 3.36}, "lowest_mixture_of_other_formulas": [{"formula": "Rb6Co2O7", "space_group": "P2_1/c", "share_of_atoms": 0.521, "formation_energy_eV_per_atom": -1.422, "structure_is_from": "the Materials Project"}, {"formula": "Li2O", "space_group": "Fm-3m", "share_of_atoms": 0.271, "formation_energy_eV_per_atom": -2.031, "structure_is_from": "the Materials Project"}, {"formula": "LiCoO2", "space_group": "R-3m", "share_of_atoms": 0.167, "formation_energy_eV_per_atom": -1.699, "structure_is_from": "the Materials Project"}, {"formula": "RbO2", "space_group": "I4/mmm", "share_of_atoms": 0.042, "formation_energy_eV_per_atom": -1.022, "structure_is_from": "the Materials Project"}], "energy_above_that_mixture_meV_per_atom": -8}, "structure": {"cell": {"a": 5.609, "b": 5.724, "c": 8.783, "alpha": 83.68, "beta": 73.17, "gamma": 85.38}, "sites": [["Rb", "2i", 0.017, 0.1485, 0.2764], ["Rb", "2i", 0.2811, 0.7187, 0.0266], ["Li", "2i", 0.1977, 0.5899, 0.4207], ["Li", "2i", 0.4171, 0.1859, 0.4459], ["Co", "2i", 0.3586, 0.3151, 0.7243], ["O", "2i", 0.1285, 0.3582, 0.6124], ["O", "2i", 0.2335, 0.2015, 0.924], ["O", "2i", 0.3903, 0.8681, 0.3986], ["O", "2i", 0.4807, 0.4246, 0.2759]], "relaxed_in": "r²SCAN+U (U = 2.3 eV on Co)", "before_relaxation": {"source": "a guess, made by putting other elements into another crystal's structure, and relaxing or resizing it with learned potentials", "space_group": "P-1", "cell": {"a": 5.576, "b": 5.677, "c": 8.812, "alpha": 84.13, "beta": 74.08, "gamma": 86.05}, "sites": [["Rb", "2i", 0.0094, 0.1474, 0.2755], ["Rb", "2i", 0.2846, 0.7209, 0.0256], ["Li", "2i", 0.1971, 0.5901, 0.4192], ["Li", "2i", 0.4139, 0.1864, 0.4476], ["Co", "2i", 0.3602, 0.3184, 0.7228], ["O", "2i", 0.1317, 0.36, 0.6088], ["O", "2i", 0.231, 0.2072, 0.921], ["O", "2i", 0.3922, 0.8682, 0.3965], ["O", "2i", 0.474, 0.421, 0.2759]]}}, "notes_on_the_results": {"notes": ["Through its 4 O, each Li shares edges with 2 Li and 1 Co, and corners with 3 Li (Li–O–Li 107 to 151°) and 2 Co. Through its 4 O, Co shares edges with 2 Li, and corners with 4 Li. That count leaves out Rb.", "The relaxed crystal is itself among the listed phases, one built by analogy with a form of Cs₂Li₂CoO₄.", "Occupations of the d shells' natural orbitals, out of 1 for each spin, with U = 2.3 eV on Co: Co, majority 1.00 × 2, 0.99 × 3 and minority 0.45, 0.43, 0.42, 0.32, 0.31.", "The band gap is direct, at the zone-boundary point k = (0, 0, 0.5). Here k is in the reciprocal axes of the conventional cell."]}, "run_times": {"relaxation_and_ground_state": ["The learned potential PET-OMat, first guess at the structure, which DFT may not use (18 atoms): 14 s on 4 vCPUs (AMD EPYC).", "r²SCAN+U single point, 19 runs (spin-polarised): from 5 s (18 atoms, 36 k-points) to 59 s (18 atoms, 168 k-points) on 16 vCPUs, summing to 4.3 min.", "r²SCAN+U single point, 6 runs (18 atoms, light settings): from 19 s (24 k-points) to 37 s (24 k-points, spin-polarised) on 4 vCPUs (Intel Xeon), summing to 2.6 min.", "r²SCAN+U relaxation (18 atoms, 36 k-points, spin-polarised, 5 steps): 16 s on 16 vCPUs (Intel Xeon).", "r²SCAN+U single point with band energies, 2 runs (18 atoms, 168 k-points, spin-polarised): 59 s (bands at 22 k-points) and 88 s (bands at 146 k-points) on 16 vCPUs (Intel Xeon).", "Together these used 2.0 vCPU-hours."]}}